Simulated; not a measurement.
{"subject": "A step of wet etching: the Si–O bond of Si(OH)₃–OGa(OH)₂(H₂O), attacked in water by H₃PO₄, with 3 further water molecules", "context": "The cluster is a free molecule that stands for one site of a silicate of Ga, with no lattice to hold it. A metal starts with at most four neighbours here, fewer than it has in many solids, and so may react far more easily than its film. Its levels include its uptake of water, which is taken to be fast, so they aren't like for like with a nonmetal's. It can take up only the case's own few waters, which it shares with any second metal, so it may still have too few. The etchant is met in hot phosphoric acid. Clusters and etchants are crossed systematically, so this needn't be a workable etch, and one step's rate isn't a film's etch rate.", "cluster_smiles": "[OH][Ga]([OH])(<-[OH2])[O:2][Si:1](O)(O)O", "etchant_smiles": "[OH:3]P(O)(O)=O", "numbered_atoms": "1 is the centre, 2 leaves it, and 3 or an atom like it attacks. Protons on N, O, S and halogens are free to move, so the names are of the starting forms.", "total_charge": 0, "method": {"search": "A learned potential (OrbMol-v2), with a correction for the solvent that we fitted to DFT, searched at random for the complexes, intermediates and saddles, with protons passing directly or by way of the other molecules. It kept only paths on which the named etchant breaks the named bond, though a water may bind the centre too, and which leave the cluster's other bonds whole. So an attack by another of the molecules, on another bond or on a capping group may be faster. It also left out structures with a further bridge to a metal, which can be much lower. Most of that search ran on a quicker network that we taught to copy the potential, which then refined the lowest. A second search tried more of the waters on each metal, and other ways of sharing them and their protons, at the minima and saddles of the likelier paths, and a third did so again at those that then seemed to decide the barrier. DFT converged those that seemed clearly lower, and ωB97M-V chose among them. B3LYP-D4 binds each of a metal's ligands about 10 kJ/mol more weakly than ωB97M-V. That, and its liking for H₃O⁺, were then allowed for in choosing those forms, the paths and the side wells. All structures are closed shells, so no path by way of radicals, or of the solid's own electrons and holes, was searched.", "structures_and_vibrations": "B3LYP-D4 in PySCF, in a C-PCM continuum of water with SMD's radii (but at least 2 Å for metals), then converged the lowest candidates, followed each saddle downhill to both its ends by relaxations in short steps, and gave the vibrations, by differences of its forces. Its basis is def2-SVP on H to F, and def2-TZVP on heavier atoms without the main groups' f functions, with diffuse functions on N, chalcogens and halogens. Every structure, vibration and energy here is from DFT or beyond. ", "energies": "Final energies are single points by PySCF, in the def2-TZVPD basis with density fitting, in SMD's continuum of water at 25 °C, with SMD18's radii for Br and I and at least 2 Å for each metal. Elements past Kr have def2's scalar-relativistic core potentials, and there is no other relativity, no spin–orbit coupling and no counterpoise correction. The second continuum is C-PCM, with 1.2 times the van der Waals radii (1.32 Å for H, and at least 2.4 Å for metals) and no surface tensions. The values in a vacuum are on the same structures. There most ions with two or more negative charges don't bind their last electrons, which only the basis holds in. CCSD(T) is a composite estimate of its basis limit in a vacuum, with ωB97M-V's solvation energy added: Hartree–Fock in quadruple zeta, MP2's correlation extrapolated from triple and quadruple zeta (both by PySCF), and Psi4's DLPNO-CCSD(T) less its local MP2 in triple zeta, with its normal cut-offs, but for a tight one on pairs and looser ones on triples. The bases are jun-cc-pV(n+d)Z for H, B to F and Al to Cl, cc-pwCVnZ for the d block, and aug-cc-pwCVnZ less its highest diffuse shell for the heavier p block, with core potentials from Cu on. The d block's outer cores and the heavier p block's d shells are correlated, and other cores are frozen. On 14 small reactions of ours, the local approximation was 0.014 eV (0.6% of their mean size) from canonical CCSD(T) on average, and at most 0.04 eV (3%), and bound every complex a little too weakly.", "charges_and_bond_orders": "Charges, Wiberg's bond orders (both in intrinsic atomic orbitals) and frontier levels are ωB97M-V's in SMD. Atoms are numbered by their lines in that point's own structure, and angles are in degrees.", "free_energies": "A free energy adds to each method's energy the zero-point and thermal terms of a rigid rotor and harmonic oscillator, with Grimme's free-rotor entropy for soft modes, at 1 mol/L. Each state is the lowest arrangement that was found for it, with no symmetry number or entropy of conformers, so values are for one bond. Changes of conformer and of hydrogen bonds, the moves of protons away from an intermediate's centre or within the reactants' and products' complexes, and a metal's uptake of water are all taken to be fast.", "barriers_and_rates": "The barrier is the largest rise in free energy along the path, from the separate reactants, their complex, or any intermediate that is reached before that rise's top. B3LYP-D4, with estimated thermal terms, judges which minima off the path are so reached. But where such a minimum seemed deep enough to raise the barrier, and its way in lay within about 30 kJ/mol of that top, ωB97M-V at 25 °C settles it for all methods. Every method's barrier is along the path that is lowest by ωB97M-V, which needn't be its own lowest. Rates are Eyring's, with no tunnelling or recrossing. The continuum is that of pure water at 25 °C at every temperature, which is a rough stand-in for a hot or concentrated bath, and its own entropy is counted in the energy. Bringing molecules together costs a gas's entropy here, so a barrier from the separate reactants probably grows too fast with temperature, by roughly 15 kJ/mol in 100 K, and these rates give no reliable activation energy."}, "known_errors": "These calculations missed their check against measurements, in every method. On 31 measured rates of molecules in water, ωB97M-V's barriers are 13 kJ/mol (17%) off on average, which is over a hundredfold in rate. It orders 49 of 53 clearly different pairs of molecules' rates rightly, but its differences are about as far off as the measured ones are large. Against 19 etch rates of Si, Ge and their compounds, each taken as one site's barrier, it's 27 kJ/mol (30%) off, and orders only 16 of 21 clear pairs rightly, so it doesn't predict selectivities. Its 22 activation energies are 30 kJ/mol (51%) too low on average. No molecule tested an oxidation, fluoride's attack on Si, or any bond of Si or Ge but Si–O, and nothing tested HfO₂, ZrO₂, a low-k film or any III–V compound but AlN. For Si–O bonds, ωB97M-V's barriers are 13 kJ/mol (19%) too high on average for four methylsiloxanes with H₃O⁺ and OH⁻, but 30 (30%) too low against six etch rates of silica. In our own tests, three new searches in place of the one, with an earlier and less thorough way of following them up, moved 102 barriers by 4 kJ/mol (6%) on average, 13 of them by over 10, and by at most 26. Converging and vibrating the structures again in a triple-zeta basis on every atom moved 21 smaller cases' barriers by 1.2 kJ/mol (1.4%) on average, and by at most 4. The forces leave out the grid's response. Adding it, on a finer grid, moved 34 structures' free energies by 0.3 kJ/mol on average (0.4% of a typical barrier), and by at most 3.", "separate_reactants": {"about": "The zero of every level is the cluster alone at 1 mol/L, and the etchant together with its waters at 1 mol/L, each in the continuum. Its metal has taken up no more water there, so the other levels include any that it then binds.", "cluster": {"centre": "Si2", "centre's_charge": 1.95, "centre's_neighbours": [{"atoms": "Si2–O5", "group": "O(Ga), which leaves", "length_ang": 1.601, "bond_order": 0.82, "charge": -1.03, "hydrogen_bonds_accepted": 0}, {"atoms": "Si2–O1", "group": "OH", "length_ang": 1.638, "bond_order": 0.75, "charge": -0.91, "hydrogen_bonds_accepted": 0, "angle_from_the_leaving_atom": 114}, {"atoms": "Si2–O3", "group": "OH", "length_ang": 1.638, "bond_order": 0.75, "charge": -0.91, "hydrogen_bonds_accepted": 0, "angle_from_the_leaving_atom": 115}, {"atoms": "Si2–O4", "group": "OH", "length_ang": 1.662, "bond_order": 0.68, "charge": -0.89, "hydrogen_bonds_accepted": 1, "angle_from_the_leaving_atom": 105}], "highest_filled_eV": -11.0, "lowest_empty_eV": 0.36}, "etchant_with_its_waters": {"molecules": "H₃PO₄ + 3 H₂O", "highest_filled_eV": -11.023, "imaginary_modes_counted_as_real_per_cm": ["14i"]}}, "mechanism": "associative: the centre takes a new group, and the bond breaks afterwards", "lowest_path_found": [{"point": "the reactants' complex", "molecules": "GaSiH₁₀O₈⁺ + H₂PO₄⁻ + 2 H₂O", "free_energy_at_25_C_kJ_per_mol": {"ωB97M-V": -21.5, "PBE0-D3(BJ)": -20.7, "r²SCAN-D4": -31.3, "LC-ωPBE-D3(BJ)": -16.2, "ωB97M-V in C-PCM": -23.8}, "energy_without_thermal_terms_by_ωB97M-V_kJ_per_mol": -110.7, "centre": "Si6", "centre's_charge": 1.92, "centre's_neighbours": [{"atoms": "Si6–O5", "group": "O(Ga), which leaves", "length_ang": 1.6, "bond_order": 0.82, "charge": -1.02, "hydrogen_bonds_accepted": 0}, {"atoms": "Si6–O7", "group": "OH", "length_ang": 1.651, "bond_order": 0.72, "charge": -0.9, "hydrogen_bonds_accepted": 1, "angle_from_the_leaving_atom": 110}, {"atoms": "Si6–O8", "group": "OH", "length_ang": 1.65, "bond_order": 0.7, "charge": -0.89, "hydrogen_bonds_accepted": 1, "angle_from_the_leaving_atom": 114}, {"atoms": "Si6–O9", "group": "OH", "length_ang": 1.638, "bond_order": 0.75, "charge": -0.93, "hydrogen_bonds_accepted": 0, "angle_from_the_leaving_atom": 113}]}, {"point": "saddle 1", "what": "Between the two ends of its descents, Si6–O12 forms.", "unstable_mode_per_cm": "182i", "that_mode_mostly_changes": ["Si6–O12"], "free_energy_at_25_C_kJ_per_mol": {"ωB97M-V": 37.0, "PBE0-D3(BJ)": 48.8, "r²SCAN-D4": 27.4, "LC-ωPBE-D3(BJ)": 45.5, "ωB97M-V in C-PCM": 45.6}, "energy_without_thermal_terms_by_ωB97M-V_kJ_per_mol": -54.3, "centre": "Si6", "centre's_charge": 1.9, "centre's_neighbours": [{"atoms": "Si6–O5", "group": "OH(Ga), which leaves", "length_ang": 1.681, "bond_order": 0.61, "charge": -0.84, "hydrogen_bonds_accepted": 0}, {"atoms": "Si6–O7", "group": "OH", "length_ang": 1.64, "bond_order": 0.76, "charge": -0.91, "hydrogen_bonds_accepted": 0, "angle_from_the_leaving_atom": 114}, {"atoms": "Si6–O8", "group": "OH", "length_ang": 1.688, "bond_order": 0.64, "charge": -0.88, "hydrogen_bonds_accepted": 1, "angle_from_the_leaving_atom": 95}, {"atoms": "Si6–O9", "group": "OH", "length_ang": 1.64, "bond_order": 0.76, "charge": -0.9, "hydrogen_bonds_accepted": 0, "angle_from_the_leaving_atom": 120}, {"atoms": "Si6–O12", "group": "O(P)", "length_ang": 2.28, "bond_order": 0.24, "charge": -1.06, "hydrogen_bonds_accepted": 0, "angle_from_the_leaving_atom": 83}]}, {"point": "intermediate 1", "what": "an adduct", "molecules": "GaSiH₁₂PO₁₂ + 2 H₂O", "free_energy_at_25_C_kJ_per_mol": {"ωB97M-V": 21.9, "PBE0-D3(BJ)": 24.0, "r²SCAN-D4": 11.5, "LC-ωPBE-D3(BJ)": 22.5, "ωB97M-V in C-PCM": 20.7}, "energy_without_thermal_terms_by_ωB97M-V_kJ_per_mol": -73.4, "centre": "Si6", "centre's_charge": 1.88, "centre's_neighbours": [{"atoms": "Si6–O5", "group": "OH(Ga), which leaves", "length_ang": 1.862, "bond_order": 0.43, "charge": -0.82, "hydrogen_bonds_accepted": 0}, {"atoms": "Si6–O7", "group": "OH", "length_ang": 1.68, "bond_order": 0.68, "charge": -0.89, "hydrogen_bonds_accepted": 1, "angle_from_the_leaving_atom": 86}, {"atoms": "Si6–O8", "group": "OH", "length_ang": 1.661, "bond_order": 0.74, "charge": -0.9, "hydrogen_bonds_accepted": 0, "angle_from_the_leaving_atom": 90}, {"atoms": "Si6–O9", "group": "OH", "length_ang": 1.736, "bond_order": 0.59, "charge": -0.89, "hydrogen_bonds_accepted": 1, "angle_from_the_leaving_atom": 178}, {"atoms": "Si6–O14", "group": "O(P)", "length_ang": 1.704, "bond_order": 0.58, "charge": -0.96, "hydrogen_bonds_accepted": 0, "angle_from_the_leaving_atom": 83}]}, {"point": "saddle 2", "what": "Between the two ends of its descents, Si6–O5 breaks.", "unstable_mode_per_cm": "138i", "that_mode_mostly_changes": ["O5–Si6"], "free_energy_at_25_C_kJ_per_mol": {"ωB97M-V": 30.4, "PBE0-D3(BJ)": 27.8, "r²SCAN-D4": 21.9, "LC-ωPBE-D3(BJ)": 30.6, "ωB97M-V in C-PCM": 32.7}, "energy_without_thermal_terms_by_ωB97M-V_kJ_per_mol": -52.3, "centre": "Si6", "centre's_charge": 1.92, "centre's_neighbours": [{"atoms": "Si6–O5", "group": "OH(Ga), which leaves", "length_ang": 2.317, "bond_order": 0.19, "charge": -0.85, "hydrogen_bonds_accepted": 0}, {"atoms": "Si6–O7", "group": "OH", "length_ang": 1.657, "bond_order": 0.71, "charge": -0.88, "hydrogen_bonds_accepted": 1, "angle_from_the_leaving_atom": 80}, {"atoms": "Si6–O8", "group": "OH", "length_ang": 1.638, "bond_order": 0.77, "charge": -0.9, "hydrogen_bonds_accepted": 0, "angle_from_the_leaving_atom": 81}, {"atoms": "Si6–O9", "group": "OH", "length_ang": 1.674, "bond_order": 0.68, "charge": -0.91, "hydrogen_bonds_accepted": 1, "angle_from_the_leaving_atom": 176}, {"atoms": "Si6–O14", "group": "O(P)", "length_ang": 1.648, "bond_order": 0.65, "charge": -0.97, "hydrogen_bonds_accepted": 0, "angle_from_the_leaving_atom": 78}]}, {"point": "the products' complex", "molecules": "SiH₄PO₇⁻ + GaH₆O₄⁺ + 3 H₂O", "free_energy_at_25_C_kJ_per_mol": {"ωB97M-V": -2.0, "PBE0-D3(BJ)": -17.0, "r²SCAN-D4": -18.3, "LC-ωPBE-D3(BJ)": -6.7, "ωB97M-V in C-PCM": 0.9}, "energy_without_thermal_terms_by_ωB97M-V_kJ_per_mol": -79.7, "centre": "Si6", "centre's_charge": 1.95, "centre's_neighbours": [{"atoms": "Si6–O5", "group": "OH(Ga), which leaves", "length_ang": 3.562, "bond_order": 0, "charge": -0.86, "hydrogen_bonds_accepted": 1}, {"atoms": "Si6–O7", "group": "OH", "length_ang": 1.629, "bond_order": 0.76, "charge": -0.91, "hydrogen_bonds_accepted": 0}, {"atoms": "Si6–O8", "group": "OH", "length_ang": 1.623, "bond_order": 0.79, "charge": -0.93, "hydrogen_bonds_accepted": 0}, {"atoms": "Si6–O9", "group": "OH", "length_ang": 1.626, "bond_order": 0.76, "charge": -0.92, "hydrogen_bonds_accepted": 1}, {"atoms": "Si6–O14", "group": "O(P)", "length_ang": 1.649, "bond_order": 0.66, "charge": -0.99, "hydrogen_bonds_accepted": 0}]}], "barrier": {"at_25_C_kJ_per_mol": {"ωB97M-V": 58.5, "PBE0-D3(BJ)": 69.5, "r²SCAN-D4": 58.7, "LC-ωPBE-D3(BJ)": 61.8, "ωB97M-V in C-PCM": 69.4}, "range_over_the_methods_kJ_per_mol": 11.0, "that_range_as_percent_of_ωB97M-V's_barrier": 19, "by_ωB97M-V_it_runs": "from the reactants' complex to saddle 1", "its_parts_by_ωB97M-V_kJ_per_mol": {"energy_in_a_vacuum": 83.1, "the_continuum": -26.7, "zero_point_energy": -1.8, "thermal_enthalpy": -2.6, "minus_T_times_entropy": 6.5}, "the_same_rise_by_the_structures'_B3LYP-D4_kJ_per_mol": 77.1}, "rates": [{"celsius": 25, "barrier_by_ωB97M-V_kJ_per_mol": 58.5, "log10_of_the_rate_per_second_with_1_mol_per_L_of_etchant": {"ωB97M-V": 2.5, "PBE0-D3(BJ)": 0.6, "r²SCAN-D4": 2.5, "LC-ωPBE-D3(BJ)": 2.0, "ωB97M-V in C-PCM": 0.6}}, {"celsius": 80, "barrier_by_ωB97M-V_kJ_per_mol": 59.3, "log10_of_the_rate_per_second_with_1_mol_per_L_of_etchant": {"ωB97M-V": 4.1, "PBE0-D3(BJ)": 2.5, "r²SCAN-D4": 4.1, "LC-ωPBE-D3(BJ)": 3.6, "ωB97M-V in C-PCM": 2.5}}, {"celsius": 160, "barrier_by_ωB97M-V_kJ_per_mol": 71.5, "log10_of_the_rate_per_second_with_1_mol_per_L_of_etchant": {"ωB97M-V": 4.3, "PBE0-D3(BJ)": 2.9, "r²SCAN-D4": 5.5, "LC-ωPBE-D3(BJ)": 3.3, "ωB97M-V in C-PCM": 3.3}}], "another_path": {"mechanism": "associative: the centre takes a new group, and the bond breaks afterwards", "points": ["the reactants' complex", {"point": "saddle 3", "what": "Between the two ends of its descents, Si6–O12 forms.", "unstable_mode_per_cm": "116i", "that_mode_mostly_changes": ["Si6–O12"], "free_energy_at_25_C_kJ_per_mol": {"ωB97M-V": 29.2, "PBE0-D3(BJ)": 30.8, "r²SCAN-D4": 18.7, "LC-ωPBE-D3(BJ)": 33.1, "ωB97M-V in C-PCM": 24.7}, "energy_without_thermal_terms_by_ωB97M-V_kJ_per_mol": -64.6, "centre": "Si6", "centre's_charge": 1.88, "centre's_neighbours": [{"atoms": "Si6–O5", "group": "O(Ga), which leaves", "length_ang": 1.627, "bond_order": 0.74, "charge": -1.0, "hydrogen_bonds_accepted": 1}, {"atoms": "Si6–O7", "group": "OH", "length_ang": 1.678, "bond_order": 0.68, "charge": -0.88, "hydrogen_bonds_accepted": 1, "angle_from_the_leaving_atom": 118}, {"atoms": "Si6–O8", "group": "OH", "length_ang": 1.724, "bond_order": 0.59, "charge": -0.89, "hydrogen_bonds_accepted": 1, "angle_from_the_leaving_atom": 97}, {"atoms": "Si6–O9", "group": "OH", "length_ang": 1.654, "bond_order": 0.74, "charge": -0.91, "hydrogen_bonds_accepted": 0, "angle_from_the_leaving_atom": 119}, {"atoms": "Si6–O12", "group": "O(P)", "length_ang": 2.151, "bond_order": 0.28, "charge": -1.01, "hydrogen_bonds_accepted": 0, "angle_from_the_leaving_atom": 87}]}, {"point": "intermediate 2", "what": "an adduct", "molecules": "GaSiH₁₄PO₁₃ + H₂O", "free_energy_at_25_C_kJ_per_mol": {"ωB97M-V": 21.5, "PBE0-D3(BJ)": 33.9, "r²SCAN-D4": 12.2, "LC-ωPBE-D3(BJ)": 28.0, "ωB97M-V in C-PCM": 29.8}, "energy_without_thermal_terms_by_ωB97M-V_kJ_per_mol": -72.6, "centre": "Si6", "centre's_charge": 1.85, "centre's_neighbours": [{"atoms": "Si6–O5", "group": "O(Ga), which leaves", "length_ang": 1.623, "bond_order": 0.75, "charge": -1.04, "hydrogen_bonds_accepted": 0}, {"atoms": "Si6–O7", "group": "OH", "length_ang": 1.676, "bond_order": 0.7, "charge": -0.93, "hydrogen_bonds_accepted": 0, "angle_from_the_leaving_atom": 120}, {"atoms": "Si6–O8", "group": "OH", "length_ang": 1.799, "bond_order": 0.49, "charge": -0.85, "hydrogen_bonds_accepted": 2, "angle_from_the_leaving_atom": 91}, {"atoms": "Si6–O9", "group": "OH", "length_ang": 1.683, "bond_order": 0.69, "charge": -0.93, "hydrogen_bonds_accepted": 0, "angle_from_the_leaving_atom": 122}, {"atoms": "Si6–O12", "group": "O(P)", "length_ang": 1.91, "bond_order": 0.43, "charge": -1.01, "hydrogen_bonds_accepted": 0, "angle_from_the_leaving_atom": 90}]}, {"point": "saddle 4", "what": "Between the two ends of its descents, H26 moves from O14 to O16 and H30 moves from O16 to O5.", "unstable_mode_per_cm": "542i", "that_mode_mostly_changes": ["O5–H30", "O16–H30"], "free_energy_at_25_C_kJ_per_mol": {"ωB97M-V": 46.6, "PBE0-D3(BJ)": 38.2, "r²SCAN-D4": 23.9, "LC-ωPBE-D3(BJ)": 41.6, "ωB97M-V in C-PCM": 49.3}, "energy_without_thermal_terms_by_ωB97M-V_kJ_per_mol": -40.4, "centre": "Si6", "centre's_charge": 1.87, "centre's_neighbours": [{"atoms": "Si6–O5", "group": "O(Ga), which leaves", "length_ang": 1.693, "bond_order": 0.61, "charge": -0.93, "hydrogen_bonds_accepted": 1}, {"atoms": "Si6–O7", "group": "OH", "length_ang": 1.685, "bond_order": 0.68, "charge": -0.88, "hydrogen_bonds_accepted": 1, "angle_from_the_leaving_atom": 117}, {"atoms": "Si6–O8", "group": "OH", "length_ang": 1.671, "bond_order": 0.72, "charge": -0.91, "hydrogen_bonds_accepted": 0, "angle_from_the_leaving_atom": 116}, {"atoms": "Si6–O9", "group": "OH", "length_ang": 1.783, "bond_order": 0.53, "charge": -0.89, "hydrogen_bonds_accepted": 1, "angle_from_the_leaving_atom": 93}, {"atoms": "Si6–O12", "group": "O(P)", "length_ang": 1.818, "bond_order": 0.49, "charge": -0.99, "hydrogen_bonds_accepted": 0, "angle_from_the_leaving_atom": 92}], "other_changing_bonds": [{"atoms": "O5–H30", "length_ang": 1.248, "bond_order": 0.37}, {"atoms": "O14–H26", "length_ang": 1.505, "bond_order": 0.2}, {"atoms": "O16–H26", "length_ang": 1.036, "bond_order": 0.63}, {"atoms": "O16–H30", "length_ang": 1.171, "bond_order": 0.46}]}, "intermediate 1", "saddle 2", "the products' complex"], "barrier_at_25_C_kJ_per_mol": {"ωB97M-V": 68.2, "PBE0-D3(BJ)": 58.9, "r²SCAN-D4": 55.2, "LC-ωPBE-D3(BJ)": 57.8, "ωB97M-V in C-PCM": 73.1}}, "net_reaction": {"about": "That bond's reaction with the neutral reagent, between separate molecules in the continuum with no explicit water, each at 1 mol/L but for water, which is pure. Against eight measured equilibria, ωB97M-V's net reactions are 28 kJ/mol (109%) too favourable for the four in which HF replaces a borate's OH, and 6 (47%) off on average for the rest.", "smiles": "O=P(O)(O)O + O[Si](O)(O)[O][Ga]([OH])([OH])<-[OH2] >> O=P(O)(O)O[Si](O)(O)O + [OH][Ga]([OH])([OH])<-[OH2]", "free_energy_at_25_C_kJ_per_mol": {"ωB97M-V": 17.7, "PBE0-D3(BJ)": 19.4, "r²SCAN-D4": 20.3, "LC-ωPBE-D3(BJ)": 17.7, "CCSD(T)": 16.2, "ωB97M-V in C-PCM": 22.1}, "energy_without_thermal_terms_by_ωB97M-V_kJ_per_mol": 25.1}, "other_saddles_or_held_points": {"about": "These are the structures' own B3LYP-D4 energies, with no thermal terms, above the reactants' complex. None is on the paths above.", "list": [{"between": ["intermediate 2", "an adduct"], "is_a_saddle": true, "energy_kJ_per_mol": 66.7, "changing_bonds_ang": ["O–H 1.31", "Si–O 1.91", "O–H 1.12"]}, {"between": ["an adduct", "an adduct"], "is_a_saddle": true, "energy_kJ_per_mol": 81.3, "changing_bonds_ang": ["O–H 1.23", "O–H 1.54", "O–H 1.03", "O–H 1.19"]}]}, "starts_in_the_search": 10672, "series": ["Si(OH)₃ bound to a metal through O, in which what changes is the group that leaves", "Si(OH)₃–OGa(OH)₂(H₂O) with each etchant"], "structures_ang": {"the separate cluster": ["O 2.175 2.097 0.348", "Si 1.292 0.785 0.771", "O 1.664 0.654 2.360", "O 1.770 -0.565 -0.073", "O -0.274 0.920 0.463", "Ga -1.566 0.011 -0.479", "O -2.852 -0.854 0.489", "O -2.176 1.030 -1.864", "O -0.407 -1.412 -1.295", "H 2.099 2.431 -0.558", "H 1.258 -0.062 2.871", "H 2.695 -0.855 -0.067", "H -2.488 -1.242 1.300", "H -3.017 0.698 -2.213", "H 0.519 -1.312 -0.933", "H -0.692 -2.325 -1.120"], "the reactants' complex": ["O 3.494 1.240 0.680", "Ga 1.788 0.638 0.361", "O 1.863 -0.157 2.287", "O 0.238 1.662 0.949", "O 1.236 -0.960 -0.355", "Si -0.082 -1.751 -0.800", "O -0.040 -3.292 -0.208", "O -1.476 -1.107 -0.197", "O -0.269 -1.796 -2.427", "O -2.348 2.513 -3.265", "P -1.642 1.640 -2.127", "O -1.336 2.487 -0.920", "O -0.455 0.963 -2.773", "O -2.766 0.562 -1.788", "O 1.740 1.539 -1.494", "O -1.329 -0.080 2.300", "O 0.289 -2.324 2.597", "H 3.861 1.688 -0.095", "H 1.364 -1.009 2.411", "H -0.367 1.993 0.195", "H -0.343 1.128 1.554", "H 0.738 -3.837 -0.401", "H -1.490 -0.731 0.720", "H 2.775 -0.323 2.575", "H -3.063 3.089 -2.945", "H -2.409 -0.127 -1.156", "H -0.334 -0.887 -2.802", "H 0.909 1.338 -2.034", "H 1.838 2.504 -1.483", "H -2.127 0.078 2.827", "H -0.879 -0.864 2.684", "H 0.185 -2.878 1.797", "H 0.439 -2.940 3.331"], "saddle 1": ["O -1.680 -0.986 3.086", "Ga -0.945 -0.630 1.412", "O 0.965 -0.410 2.078", "O 1.901 -1.754 -0.614", "O -0.304 -0.442 -0.507", "Si -0.810 0.387 -1.879", "O -0.158 -0.188 -3.270", "O -2.337 -0.331 -1.929", "O -1.295 1.949 -1.748", "O 3.121 2.773 -0.775", "P 1.886 1.787 -0.406", "O 1.256 1.339 -1.728", "O 0.899 2.563 0.461", "O 2.566 0.645 0.353", "O -2.803 -0.865 0.599", "O -0.516 -2.662 1.048", "O -1.133 1.361 1.386", "H -1.006 -0.928 3.778", "H 1.369 -1.243 2.368", "H 2.221 -1.972 -1.503", "H 2.390 -0.935 -0.335", "H 0.747 0.126 -3.419", "H -3.019 0.106 -2.459", "H 1.626 0.024 1.429", "H 2.848 3.549 -1.293", "H -0.486 -3.180 1.871", "H -0.563 2.579 -1.658", "H -2.793 -0.748 -0.396", "H -3.201 -1.731 0.785", "H 0.561 -0.964 -0.633", "H 0.340 -2.813 0.603", "H -1.350 1.721 2.260", "H -0.300 1.874 1.032"], "intermediate 1": ["O 0.304 3.434 1.164", "Ga 0.094 1.748 0.460", "O 0.420 2.159 -1.490", "O -1.825 1.571 -0.004", "O 1.820 0.848 0.491", "Si 1.761 -1.012 0.414", "O 1.708 -0.975 2.093", "O 3.151 -1.019 -0.496", "O 1.630 -2.742 0.343", "O -0.857 -2.989 -0.246", "P -0.963 -1.560 -0.931", "O -0.773 -1.635 -2.417", "O -2.249 -0.909 -0.463", "O 0.238 -0.714 -0.290", "O -2.532 -0.628 2.229", "O -0.813 0.881 -3.373", "O -0.349 0.838 2.200", "H 0.514 4.080 0.474", "H 1.359 2.084 -1.726", "H -2.085 0.610 -0.239", "H -2.104 2.133 -0.746", "H 1.679 -1.849 2.510", "H 3.502 -0.147 -0.725", "H 2.239 -3.174 -0.274", "H 0.104 -3.155 0.015", "H -1.741 1.149 -3.456", "H 0.369 0.197 2.426", "H -2.519 -0.882 1.273", "H -2.390 -1.452 2.718", "H -0.838 -0.075 -3.093", "H 2.449 1.230 1.123", "H -1.205 0.303 2.242", "H -0.097 1.651 -2.208"], "saddle 2": ["O -0.309 3.404 1.720", "Ga -0.095 1.878 0.742", "O -0.171 2.221 -1.130", "O -1.735 0.940 1.128", "O 1.430 0.893 1.063", "Si 1.479 -1.353 0.495", "O 1.340 -1.462 2.142", "O 2.908 -0.882 -0.152", "O 1.423 -2.952 0.001", "O -1.178 -2.918 -0.853", "P -1.003 -1.379 -1.251", "O -0.484 -1.228 -2.648", "O -2.290 -0.672 -0.904", "O 0.093 -0.834 -0.228", "O -1.137 -0.602 3.123", "O 1.307 0.798 -2.708", "O -2.539 1.766 -2.076", "H 0.494 3.946 1.729", "H 0.469 1.679 -1.713", "H -1.589 0.345 1.941", "H -2.034 0.329 0.384", "H 1.427 -2.366 2.486", "H 3.129 0.048 0.010", "H 2.231 -3.483 0.005", "H -0.304 -3.334 -0.668", "H 2.113 0.474 -2.277", "H -2.568 1.726 -3.045", "H -0.229 -0.887 2.870", "H -1.032 -0.112 3.954", "H 0.709 0.006 -2.766", "H 1.812 1.082 1.933", "H -2.570 0.825 -1.768", "H -1.097 2.106 -1.540"], "the products' complex": ["O -0.725 3.863 1.384", "Ga -0.132 2.212 0.890", "O -0.115 2.285 -1.019", "O -1.431 0.868 1.308", "O 1.452 1.565 1.555", "Si 1.596 -1.841 0.523", "O 2.013 -3.356 0.953", "O 2.584 -1.294 -0.643", "O 1.680 -0.987 1.904", "O -1.782 -3.061 -1.205", "P -1.043 -1.642 -1.149", "O -0.368 -1.342 -2.452", "O -2.087 -0.672 -0.654", "O 0.030 -1.815 0.007", "O -0.753 -0.764 3.220", "O 1.432 0.572 -2.231", "O -2.427 1.660 -1.976", "H -0.707 3.979 2.346", "H 0.537 1.662 -1.479", "H -1.195 0.269 2.092", "H -1.696 0.256 0.538", "H 1.975 -4.063 0.290", "H 2.285 -0.552 -1.226", "H 1.665 0.018 1.793", "H -1.252 -3.770 -1.608", "H 1.859 0.862 -3.052", "H -2.410 0.742 -1.602", "H 0.163 -0.960 2.918", "H -0.656 -0.352 4.093", "H 0.748 -0.115 -2.480", "H 2.223 2.115 1.354", "H -2.440 1.549 -2.940", "H -1.024 2.109 -1.450"], "saddle 3": ["O -1.440 -2.833 1.733", "Ga -1.184 -1.166 1.014", "O -2.885 -1.446 -0.156", "O -2.115 0.378 1.786", "O -0.147 -0.716 -0.444", "Si -0.355 0.246 -1.740", "O -0.965 1.788 -1.487", "O -1.813 -0.487 -2.299", "O 0.519 -0.051 -3.113", "O 3.364 2.491 -0.041", "P 2.366 1.243 0.036", "O 1.466 1.242 -1.175", "O 1.692 1.356 1.381", "O 3.357 0.007 -0.006", "O 0.390 -0.720 2.255", "O 2.085 -2.214 -0.532", "O -0.793 2.463 1.189", "H -0.765 -3.035 2.398", "H -2.644 -1.136 -1.085", "H -1.609 1.267 1.598", "H -3.022 0.490 1.456", "H -1.907 1.857 -1.707", "H -2.231 -0.126 -3.093", "H -3.140 -2.381 -0.225", "H 3.821 2.590 -0.893", "H 2.915 -0.885 -0.197", "H 1.415 0.315 -3.071", "H 0.918 0.087 1.953", "H 0.154 -0.575 3.185", "H 1.194 -1.776 -0.508", "H 2.092 -2.824 0.222", "H -0.871 2.385 0.209", "H 0.136 2.164 1.356"], "intermediate 2": ["O -0.902 -2.440 1.083", "Ga -0.589 -0.431 1.153", "O -2.369 -0.179 0.174", "O 1.135 -0.639 2.183", "O 0.385 -0.378 -0.405", "Si 0.312 0.400 -1.828", "O 0.993 -0.286 -3.197", "O -1.285 -0.345 -2.189", "O -0.367 1.933 -1.977", "O 3.864 2.491 -0.387", "P 2.512 1.653 -0.077", "O 2.006 1.212 -1.479", "O 1.511 2.586 0.591", "O 2.985 0.513 0.802", "O -0.585 1.547 1.563", "O -1.246 -2.952 -1.456", "O -1.662 -0.563 2.901", "H -0.152 -2.958 1.419", "H -2.133 -0.243 -0.811", "H 1.143 -0.278 3.083", "H 1.897 -0.182 1.662", "H 1.927 -0.053 -3.299", "H -1.720 -0.050 -3.001", "H -3.045 -0.853 0.354", "H 3.716 3.264 -0.956", "H -1.288 -2.030 -1.828", "H 0.272 2.641 -1.818", "H 0.257 2.006 1.169", "H -1.357 2.012 1.203", "H -2.100 -3.358 -1.670", "H -1.037 -2.716 0.116", "H -1.645 -1.428 3.345", "H -1.432 0.100 3.575"], "saddle 4": ["O -1.444 -2.814 1.732", "Ga -1.150 -1.152 1.022", "O -2.791 -1.336 -0.202", "O -2.039 0.410 1.786", "O -0.047 -0.803 -0.460", "Si -0.191 0.325 -1.715", "O -1.022 1.748 -1.362", "O 0.558 -0.081 -3.152", "O -1.716 -0.376 -2.316", "O 3.301 2.460 -0.348", "P 2.370 1.177 -0.062", "O 1.318 1.199 -1.201", "O 1.716 1.345 1.302", "O 3.307 -0.006 -0.174", "O 0.443 -0.708 2.228", "O 1.974 -2.125 -0.495", "O -0.721 2.496 1.244", "H -0.785 -3.033 2.407", "H -2.488 -1.010 -1.125", "H -1.515 1.303 1.629", "H -2.939 0.545 1.445", "H -1.953 1.712 -1.625", "H 1.485 0.195 -3.192", "H -3.083 -2.257 -0.304", "H 2.835 3.309 -0.261", "H 2.635 -1.342 -0.338", "H -1.580 -1.089 -2.956", "H 0.968 0.100 1.900", "H 0.219 -0.547 3.158", "H 0.960 -1.541 -0.471", "H 2.019 -2.703 0.286", "H -0.858 2.421 0.269", "H 0.214 2.176 1.350"]}, "run_times": ["search by a learned potential (OrbMol-v2) plus a model of solvation (33 atoms): 997 s on 32 vCPUs (AMD EPYC).", "convergence of saddles, with the descents to their ends, by B3LYP-D4 in C-PCM water, in PySCF, 9 runs (33 atoms): 473 to 3,646 s each on 16 vCPUs (AMD EPYC, Intel Xeon).", "relaxation of the lowest candidates by B3LYP-D4 in C-PCM water, in PySCF, 6 runs (33 atoms): 526 to 983 s each on 16 vCPUs (AMD EPYC, Intel Xeon).", "search by a learned potential (OrbMol-v2) plus a model of solvation, 6 runs (14 to 33 atoms): 188 to 1,809 s each on 16 vCPUs (AMD EPYC, Intel Xeon).", "vibrations by B3LYP-D4 in C-PCM water, in PySCF, 11 runs (33 atoms): 1,512 to 2,583 s each on 32 vCPUs (AMD EPYC, Intel Xeon).", "def2-TZVPD single points in PySCF, in four functionals in SMD water, and in ωB97M-V also in C-PCM and a vacuum, 11 runs (33 atoms): 1,075 to 2,086 s each on 8 vCPUs (AMD EPYC, Intel Xeon).", "relaxation of the lowest candidates by B3LYP-D4 in C-PCM water, in PySCF, 2 runs (14 to 16 atoms): 173 to 218 s each on 8 vCPUs (AMD EPYC, Intel Xeon).", "vibrations by B3LYP-D4 in C-PCM water, in PySCF, 4 runs (14 to 17 atoms): 196 to 233 s each on 16 vCPUs (AMD EPYC).", "relaxation of the lowest candidates by B3LYP-D4 in C-PCM water, in PySCF, 4 runs (8 to 17 atoms): 66 to 276 s each on 4 vCPUs (AMD EPYC, Intel Xeon).", "def2-TZVPD single points in PySCF, in four functionals in SMD water, and in ωB97M-V also in C-PCM and a vacuum, 6 runs (8 to 17 atoms): 104 to 348 s each on 4 vCPUs (AMD EPYC, Intel Xeon).", "search by a learned potential (OrbMol-v2) plus a model of solvation, 2 runs (8 to 10 atoms): 161 to 220 s each on 4 vCPUs (AMD EPYC).", "vibrations by B3LYP-D4 in C-PCM water, in PySCF, 2 runs (8 to 10 atoms): 79 to 166 s each on 4 vCPUs (AMD EPYC)."]}